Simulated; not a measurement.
{"formula": "SrTiNiP2", "space_group": "I-4m2", "property": "Bader charges", "method": {"name": "r²SCAN, with Bader's analysis of the density", "program": "our DFT code", "known_error": "In our tests on over 100 crystals, our DFT code's and VASP's mean charges of an element differed by 0.01 e in the median, and by about 0.3 e at most, in perchlorates, where our DFT code's match a calculation with all the electrons."}, "notes": ["A Bader charge is not an oxidation state: in a salt it's usually smaller, and in an alloy it also counts how the atoms share the space.", "Our own script averages the atoms' charges, and gives any maximum of the density on a bond between two like atoms of a non-metal or metalloid to those atoms.", "Electrons between the atoms, as in an electride, count as an atom's unless the density has a maximum there."], "caution": "The crystal's structure or ground state is in some doubt; see the notes after the results.", "values": {"mean_charges_e": {"Sr": 1.46, "Ti": 1.48, "Ni": -0.11, "P": -1.42}, "mean_basin_volumes_Å3": {"Sr": 18.9, "Ti": 10.0, "Ni": 14.3, "P": 25.3}}, "structure": {"cell": {"a": 3.887, "c": 12.423}, "sites": [["Sr", "2a", 0, 0, 0], ["Ti", "2c", 0, 0.5, 0.25], ["Ni", "2d", 0, 0.5, 0.75], ["P", "4e", 0, 0, 0.3588]], "relaxed_in": "r²SCAN", "starting_structure": "a calculated one from the Alexandria database"}, "ground_state": {"method": "r²SCAN", "program": "our DFT code", "energy_above_hull_meV_per_atom": 46, "magnetic_order": "none"}, "notes_on_the_results": {"notes": ["The remaining notes are on the crystal's structure and ground state.", "The ground state's bands, in r²SCAN, touch or overlap only slightly, and that functional can close a real gap."]}, "run_times": {"this_property": ["Our DFT code, r²SCAN single point with Bader charges (5 atoms, 972 k-points): 18 s on 4 vCPUs (AMD EPYC)."]}}